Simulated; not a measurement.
{"fragment": "MoOCl4", "formula": "MoOCl4", "face": "tetragonal MoSi₂(112)", "about": "Part of a network of reactions for the thermal atomic layer deposition of MoSi2 on itself. The slab was cut from the crystal at rev-vdW-DF2's lattice (a = 3.215, c = 7.867 Å), and is 8.3 Å thick, with its lowest 57% of atoms held and Si outermost. In rev-vdW-DF2 it had the lowest surface energy of 19 endings of 9 low-index faces that aren't polar, each in its smallest cell, at chemical potentials midway between those of the film's equilibria with its two neighbouring solids. In rev-vdW-DF2's tests of this slab with Cl, CO and an adatom, a finer k-mesh than the energies' moved an energy of adsorption by up to 0.02 eV (1.8%), a wider cell (where the site was the same) by 0.03 eV (2.3%), and more held layers by 0.09 eV (7.4%), where the percentages are of those energies' mean size. Its outer atoms shift off their symmetric places, in patterns that lie within 0.02 eV a cell of one another. The film is taken to be this form of the crystal, though it may grow in another, or be amorphous.", "method": "Plane-wave PAW DFT. rev-vdW-DF2 made the structures and vibrations, from starts that learned potentials proposed, and r²SCAN+rVV10, optB88-vdW and RPBE are single points on those structures. optB88-vdW is close kin to rev-vdW-DF2, so their agreement shows little, and RPBE has no dispersion, so it binds large fragments too weakly. A star marks what is adsorbed. Each fragment is alone in its cell on a clean face, where a film that grows is crowded and rough. Energies are electronic, with no zero-point energy unless they say so. The slab is Mo24Si60, with its lowest 48 atoms held, in a cell of 1.24 nm² by 25 Å, with a dipole correction. Its k-mesh is 2×2 shifted for structures and 3×3 for energies, which are extrapolated from a Gaussian smearing of 0.2 eV. Each energy had a search for lower electronic states. rev-vdW-DF2's also tested for a magnet, and the other methods have spin only where it found one. Free molecules and solids were relaxed in rev-vdW-DF2 too, in cells and meshes of their own, and each method has one cutoff for them and the slab. Atoms count as bonded within 1.22 times the sum of their covalent radii plus 0.1 Å, and hollows of different stacking aren't told apart. Wavenumbers are with the slab held still, so by the reduced mass the stretch of a bond to one of its atoms is too low, by up to about half where that atom is much the lighter.", "search": "The learned potential PET-MAD relaxed 64 starts, which were made by bringing the free molecule down onto the face, and as that could put its centre on the slab, 48 more that were docked. It then tried 32 changes to the lowest. Another learned potential relaxed 96 more starts. DFT relaxed 5 of the proposed structures.", "known_errors": ["Against 9 binding energies of H, O and small molecules on Ru, Rh and Ir, derived from measurements, the mean absolute error was 0.33 eV (29% of the mean size) in rev-vdW-DF2, 0.49 (43%) in r²SCAN+rVV10, 0.33 (29%) in optB88-vdW and 0.29 (25%) in RPBE. In rev-vdW-DF2, all of them were too strong. RPBE's error is mostly that of NH₃ and two alkanes, which it binds too weakly or not at all. In rev-vdW-DF2, 7 differences between them of over 0.2 eV (0.61 on average) were 25% off, and 100% had the right sign. So rev-vdW-DF2 missed our pass mark (0.2 eV and 25%, with differences under 50% off and 85% right in sign). Trends between faces are barely tested. No measured case had a halogen, a precursor or a large ligand, or was on Mo or a compound.", "In all 26 whole reactions that were checked against tabulated enthalpies (of metal halides, carbonyls and RuO₄), all four methods put the way from the gaseous precursor to the film too far uphill, by a mean 1.6 to 1.9 eV a molecule (47% to 57% of the mean size). Their spread doesn't show this error, and how it's shared among the steps is unknown.", "A random 75 early fragments were searched again, about three times as hard and from another seed. In rev-vdW-DF2 that found a state over 0.1 eV lower (3% of a mean formation energy) in 6 of them, by at most 0.8 eV. The larger ones among them had had about 50 to 65 starts on PET-MAD, where later ones have 112."], "first_starts_that_became_something_else_on_PET-MAD": {"MoOCl3* + Cl*": 9, "MoO* + 4 Cl*": 4, "MoOCl* + 3 Cl*": 2, "MoOCl2* + 2 Cl*": 2}, "adsorption_energy_eV": {"reaction": "MoOCl4(g) → MoOCl4*", "rev-vdW-DF2": -2.91, "r²SCAN+rVV10": -3.27, "optB88-vdW": -2.97, "RPBE": -1.55, "range": "1.72 eV, 64% of their mean size (0.36 eV without RPBE)", "signs": "agree"}, "formation_energy_eV": {"reaction": "Mo(solid) + 4 HCl(g) + H2O(g) → MoOCl4* + 3 H2(g)", "rev-vdW-DF2": -3.71, "r²SCAN+rVV10": -3.96, "optB88-vdW": -4.12, "RPBE": -2.23, "range": "1.89 eV, 54% of their mean size (0.41 eV without RPBE)", "signs": "agree"}, "desorption": {"about": "Whole, by detailed balance with an ideal gas, assuming that every collision sticks with no barrier, on 15 sites a nm². It may react sooner. The adsorbate's atoms vibrate harmonically on a rigid slab, with imaginary modes and those under 50 cm⁻¹ raised to that, which understates the entropy of what is loosely bound.", "°C": [200, 300, 400], "rev-vdW-DF2_zero_point_change_on_adsorbing_eV": 0.01, "free_energy_of_adsorption_at_10_Pa_eV": {"rev-vdW-DF2": [-1.57, -1.31, -1.04], "r²SCAN+rVV10": [-1.93, -1.66, -1.4], "optB88-vdW": [-1.63, -1.36, -1.1], "RPBE": [-0.21, 0.06, 0.32]}, "log10_rate_constant_per_s": {"rev-vdW-DF2": [-13.0, -7.8, -4.2], "r²SCAN+rVV10": [-16.9, -11.0, -6.9], "optB88-vdW": [-13.7, -8.3, -4.6], "RPBE": [1.5, 4.2, 6.0], "range": [18.4, 15.2, 12.9], "range_without_RPBE": [3.9, 3.2, 2.7]}}, "in_rev-vdW-DF2": {"bonded": "Mo to 1 Mo and 1 Si; Cl to 1 Si (×3)", "bonds_to_the_slab_Å": {"Mo1–Si(s)": [2.65], "Mo1–Mo(s)": [3.44], "Cl2–Si(s)": [2.21], "Cl4–Si(s)": [2.44], "Cl5–Si(s)": [2.17]}, "own_bonds_Å": {"Mo1–Cl2": 2.59, "Mo1–Cl3": 2.34, "Mo1–Cl4": 2.5, "Mo1–Cl5": 2.77, "Mo1–O6": 1.68}, "bader_charge_e": -1.49, "bader_charges_e": {"Mo1": 1.66, "Cl2": -0.65, "Cl3": -0.49, "Cl4": -0.54, "Cl5": -0.71, "O6": -0.76}, "work_function_eV": {"clean": 4.58, "with_it": 5.42}, "d_band_centre_of_the_bonded_atoms_when_clean_eV": -0.28, "largest_move_of_a_slab_atom_Å": 0.62, "wavenumbers_cm-1": "51 57 72 84 100 110 122 130 150 181 200 232 238 248 263 292 348 923", "poses_and_their_eV_above_it_on_the_structures_mesh": [["Mo to 1 Mo and 1 Si; Cl to 1 Si (×3)", 0.0], ["Mo to 1 Mo and 1 Si; Cl to 1 Si (×3); O to 1 Si", 0.01], ["Mo to 2 Si; Cl to 1 Si (×2); O to 1 Si", 0.12], ["Mo to 2 Mo and 4 Si; Cl to 1 Si (×3); O to 1 Mo and 1 Si", 0.32], ["Mo to 1 Mo and 2 Si; Cl to 1 Si (×2); O to 1 Mo and 1 Si", 0.37]], "structure_Å": "Mo1 0.00 0.00 1.93; Cl2 -2.57 0.12 2.22; Cl3 -0.02 0.33 4.25; Cl4 2.47 -0.10 2.27; Cl5 0.32 2.74 2.18; O6 -0.19 -1.66 1.76; Mo(s) -1.12 1.04 -1.15; Si(s) 1.17 0.19 -0.44; Si(s) -2.92 -0.20 0.06; Si(s) 3.49 -0.29 0.06; Si(s) 0.28 2.98 0.03"}, "doubts": ["Some of these results are doubtful; see the notes after them."], "notes_on_the_results": {"doubts": ["It moves distant atoms of the slab by up to 0.46 Å, so its energy may include a change of the face itself."]}, "run_times": ["a search for a fragment's poses with the learned potential PET-MAD (90 atoms): 503 s on 16 vCPUs (AMD EPYC).", "relaxations with a learned potential, and not DFT (90 atoms): 15 s on one shared H100.", "rev-vdW-DF2 relaxation of a slab, 6 runs (84 to 90 atoms): 23 to 283 s each on 16 vCPUs (AMD EPYC).", "rev-vdW-DF2 single point on a slab, with a search for lower electronic states, 4 runs (84 to 90 atoms): 16 to 319 s each on 16 vCPUs (AMD EPYC).", "r²SCAN+rVV10 single point on a slab, with a search for lower electronic states, 2 runs (84 to 90 atoms): 92 to 179 s each on 16 vCPUs (AMD EPYC, Intel Xeon).", "optB88-vdW single point on a slab, with a search for lower electronic states, 2 runs (84 to 90 atoms): 29 to 44 s each on 16 vCPUs (AMD EPYC).", "RPBE single point on a slab, with a search for lower electronic states, 2 runs (84 to 90 atoms): 34 to 41 s each on 16 vCPUs (AMD EPYC).", "rev-vdW-DF2 force constants of an adsorbate by finite differences in the DFT code (90 atoms): 506 s on 16 vCPUs (AMD EPYC)."]}